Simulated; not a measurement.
{"material": "amorphous SiO₂/largely crystalline HfO₂ with an oxide layer of 50% Mg and 50% Sc, at 10.9×10¹⁴ cations/cm²", "family": "thinner and thicker dipole layers between amorphous silica and largely crystalline hafnia", "design": {"dopant": "Sc", "codopant": "Mg", "share": 50, "cations": 12}, "added_cations_1e14_per_cm2": {"Mg": 5.44, "Sc": 5.44}, "method": "Learned potentials made this structure. NEP89 quenched the two films, and PET-MAD relaxed them, and then, with every mass set to 25 u, melted the middle of the stack at 5000 K, held it at 3200 K for 4.5 ps, cooled it to 1400 K in 9 ps and then to 100 K, and relaxed it. r²SCAN at 500 eV (PAW, Γ point, dipole correction) then relaxed it for up to 12 steps, towards 0.12 eV/Å. Atoms tagged 0 stayed where the potentials put them, and those tagged 2 moved as one body. The undoped stacks' and crystalline oxides' values were calculated beforehand in the DFT code, with the same PAW files. A threshold shift is the vacuum step of a blank, which is the same stack with a layer of HfO₂, less this stack's. The blank's layer has as many cations as this one. What HSE06 adds to the blank is taken from a blank with eight. No cell was tested for whether bonds still join the silica to the hafnia.", "check_against_measurements": "At this dose the method failed its check. With La, Al and Y, mean shifts from the blank were 0.37 V off, where predicting no shift gives 0.29, though the three came out in the measured order. From the stack with no layer, which wasn't the check's zero, they were 0.20 V off. The measured values were interpolated or scaled from other doses, and the other elements and quantities are unchecked at this one. Measured with Mg alone, in other stacks: −0.2 V (Ritzenthaler et al., ICICDT 2015) and −0.5 V (Sato et al., VLSI Symposium 2008), both at unknown doses. Measured with Sc alone, in other stacks: −0.05 V for a whole film of its oxide, with fixed charge taken out (Adachi et al., ECS Transactions 11(4), 157, 2007).", "limits": "There is no silicon channel, gate metal or fixed charge, and the layer was put at the interface by hand. The potentials have no explicit long-range electrostatics. PET-MAD's energies favour large dipoles more than r²SCAN's do, so it probably exaggerates differences between layers. The slab's free faces can set its gap. The melt's height is fixed by an assumed volume for each oxide, which the added thickness mostly repeats.", "note": "This is one small glass. Its step scatters from glass to glass by 0.6 to 1.2 V, depending on the layer, so only the mean of many is a prediction. A state's shares are as the DFT code divides it among the atoms, and another division would give other shares.", "zero_of_the_shifts": "The blank only adds HfO₂ to HfO₂, which should shift nothing, yet its vacuum step lies 0.41 ± 0.05 V from that of the stack with no layer, for an unknown cause. So the zero of these shifts is unsure by about that much, and those from the blank were mostly more negative than the measured ones.", "threshold_shift_of_all_cells_V": {"mean": -0.558, "standard_error": 0.078, "cells": 127, "mean_from_the_stack_with_no_layer": -0.146}, "r2SCAN": {"vacuum_step_hafnia_less_silica_eV": -0.825, "slab_gap_eV": 4.039, "highest_filled_state_shares": {"O": 0.95, "Si": 0.0, "Hf": 0.05, "Mg": 0.0, "Sc": 0.0}, "lowest_empty_state_shares": {"O": 0.41, "Si": 0.04, "Hf": 0.13, "Mg": 0.03, "Sc": 0.38}, "threshold_shift_V": -1.106, "largest_force_left_eV_per_angstrom": 0.078, "dopants": {"Mg": {"effective_coordination_number": 4.61, "oxygen_bond_angstrom": 2.046, "share_of_its_oxygens_on_Si": 0.39, "share_of_its_oxygens_on_Hf": 0.48}, "Sc": {"effective_coordination_number": 4.44, "oxygen_bond_angstrom": 2.051, "share_of_its_oxygens_on_Si": 0.29, "share_of_its_oxygens_on_Hf": 0.67}}, "Si_O_Si_bridges": 42, "oxygens_on_one_Si": 12, "O_O_bonds": 0}, "structure_from_the_learned_potentials": {"cell_angstrom": [10.5, 10.5, 29.0], "elements": "O O O Si O Si O Si O O O Si Si O Si O Si O O Si O O O Si Si O O O Si Si O Si O Si O Si O Si O Si O O Si O Si O O O O Si O O O O O O O O O O Si O Si O Si O O O O O Si O O O O O Hf O Hf Hf Hf Hf O O O O Hf O O Hf O O Hf O O Hf O O Hf O O O Hf O O O O Hf O Hf Hf O O O Hf O Hf O Hf O Hf O O Hf O O O O O O O O O O Hf Hf O Hf O Hf O O Hf O Mg Sc Sc O O Sc Sc O O O Mg O O Mg O Mg Sc O O O Mg Sc O O O Mg O", "tags": "000101100101110000010110110111000110101010011011010010101100001101010001111121112211212122222212221121112121221222111212111222212112112122122112111111111111111111111111111", "positions_angstrom": [[5.747, 2.725, 7.58], [1.735, 3.892, 5.612], [0.318, 4.396, 7.758], [6.176, 3.164, 9.066], [6.294, 5.914, 7.44], [3.47, 3.675, 10.473], [2.156, 3.832, 9.546], [0.259, 4.372, 6.131], [9.318, 0.576, 5.35], [10.03, 4.412, 13.246], [5.131, 6.697, 5.344], [3.191, 6.089, 12.648], [0.872, 4.778, 9.239], [1.649, 0.112, 11.293], [8.843, 1.992, 6.01], [10.344, 5.91, 5.727], [7.461, 5.685, 8.542], [9.013, 8.357, 5.99], [1.593, 8.544, 7.714], [5.021, 8.606, 11.616], [6.5, 4.325, 5.389], [5.257, 8.663, 9.995], [1.734, 6.821, 12.601], [5.953, 2.95, 5.991], [1.315, 7.941, 9.203], [10.339, 4.554, 10.506], [3.918, 0.04, 8.577], [0.559, 2.406, 11.874], [10.04, 10.144, 14.212], [4.046, 8.896, 8.942], [9.634, 3.344, 5.52], [9.035, 6.769, 6.192], [1.346, 0.962, 8.382], [3.079, 0.741, 11.877], [8.581, 2.871, 11.575], [6.416, 5.857, 5.811], [0.106, 8.46, 10.119], [2.049, 9.017, 6.231], [6.575, 1.99, 10.132], [10.226, 0.905, 8.413], [7.437, 6.52, 9.926], [4.352, 7.884, 7.683], [3.193, 3.701, 6.34], [1.304, 6.324, 9.152], [9.971, 3.644, 11.827], [0.735, 9.336, 5.374], [2.764, 8.403, 9.846], [3.317, 4.844, 11.568], [9.304, 1.963, 7.579], [7.07, 2.3, 11.651], [8.743, 6.346, 7.764], [9.842, 10.011, 7.686], [6.556, 7.921, 15.053], [4.4, 3.028, 5.426], [6.544, 8.743, 12.191], [3.531, 5.275, 6.821], [4.86, 3.9, 9.676], [3.492, 2.138, 11.114], [7.236, 1.981, 5.675], [2.794, 10.474, 6.339], [9.833, 9.723, 6.086], [7.792, 6.409, 5.236], [0.203, 0.899, 11.41], [0.88, 9.21, 14.192], [3.943, 6.858, 6.447], [9.872, 0.884, 10.011], [7.516, 4.09, 8.859], [9.905, 0.05, 12.571], [2.828, 7.73, 5.633], [3.059, 2.506, 7.462], [2.815, 0.906, 7.691], [4.111, 9.972, 11.918], [2.354, 9.343, 20.056], [0.422, 5.063, 18.931], [8.326, 0.516, 18.427], [10.094, 6.574, 15.213], [0.528, 5.814, 23.333], [4.716, 2.629, 15.053], [7.579, 9.312, 19.207], [8.287, 7.506, 15.865], [2.279, 8.478, 22.228], [7.527, 5.815, 23.333], [10.11, 0.903, 15.235], [3.061, 8.076, 15.354], [7.528, 7.067, 21.75], [2.763, 0.565, 16.127], [9.277, 8.478, 22.231], [0.745, 1.026, 18.398], [7.525, 4.343, 21.946], [5.774, 3.227, 22.235], [0.526, 9.593, 21.946], [9.276, 4.667, 23.76], [7.528, 0.562, 23.339], [7.525, 1.816, 21.758], [6.802, 0.9, 15.56], [0.527, 0.561, 23.34], [5.782, 9.915, 23.761], [2.277, 4.665, 23.763], [0.592, 9.72, 19.246], [2.082, 2.988, 20.031], [7.53, 9.596, 21.942], [0.827, 8.241, 17.922], [7.327, 1.944, 19.576], [5.067, 5.913, 16.361], [5.772, 1.859, 23.712], [3.279, 5.24, 19.36], [2.275, 7.107, 23.701], [0.266, 3.102, 19.095], [5.777, 7.11, 23.703], [4.026, 5.814, 23.331], [6.526, 2.506, 14.278], [4.024, 4.341, 21.943], [9.275, 9.913, 23.764], [9.279, 1.857, 23.712], [1.755, 6.433, 18.58], [9.088, 2.931, 20.073], [4.744, 6.515, 19.786], [2.274, 1.855, 23.714], [6.37, 4.703, 17.333], [5.774, 4.669, 23.757], [4.32, 9.778, 19.312], [5.764, 8.358, 20.068], [7.106, 2.836, 17.778], [2.275, 3.224, 22.238], [0.527, 7.066, 21.748], [4.027, 7.067, 21.748], [2.28, 9.912, 23.759], [5.143, 9.614, 17.48], [9.279, 7.108, 23.705], [9.359, 8.982, 20.063], [8.029, 5.558, 16.463], [0.527, 1.814, 21.756], [3.722, 7.699, 18.586], [6.144, 0.268, 19.792], [9.275, 3.226, 22.237], [3.922, 3.023, 19.29], [4.024, 1.816, 21.756], [5.78, 8.478, 22.229], [4.434, 3.634, 17.477], [4.029, 0.562, 23.339], [4.032, 9.594, 21.945], [7.921, 8.253, 17.607], [4.7, 0.864, 16.4], [0.527, 4.341, 21.946], [8.409, 1.687, 16.619], [4.771, 7.984, 16.15], [3.377, 4.77, 16.015], [4.29, 7.279, 12.254], [8.734, 9.281, 14.666], [9.6, 4.447, 15.625], [6.693, 9.759, 14.098], [1.926, 3.302, 15.53], [1.96, 5.957, 16.75], [3.96, 1.154, 18.516], [0.735, 8.518, 12.032], [9.441, 7.541, 12.338], [10.093, 3.043, 17.106], [3.035, 2.994, 13.922], [4.836, 9.988, 14.858], [1.256, 7.628, 15.792], [8.258, 7.95, 10.964], [7.01, 1.078, 12.787], [8.065, 3.289, 15.177], [6.186, 3.382, 12.474], [10.48, 6.261, 13.285], [1.132, 1.682, 16.341], [5.723, 3.119, 20.13], [6.289, 5.641, 19.002], [3.363, 5.165, 13.995], [2.848, 9.864, 14.535], [2.788, 1.118, 13.402]]}, "structure_after_r2SCAN": {"cell_angstrom": [10.5, 10.5, 29.0], "elements": "O O O Si O Si O Si O O O Si Si O Si O Si O O Si O O O Si Si O O O Si Si O Si O Si O Si O Si O Si O O Si O Si O O O O Si O O O O O O O O O O Si O Si O Si O O O O O Si O O O O O Hf O Hf Hf Hf Hf O O O O Hf O O Hf O O Hf O O Hf O O Hf O O O Hf O O O O Hf O Hf Hf O O O Hf O Hf O Hf O Hf O O Hf O O O O O O O O O O Hf Hf O Hf O Hf O O Hf O Mg Sc Sc O O Sc Sc O O O Mg O O Mg O Mg Sc O O O Mg Sc O O O Mg O", "tags": "000101100101110000010110110111000110101010011011010010101100001101010001111121112211212122222212221121112121221222111212111222212112112122122112111111111111111111111111111", "positions_angstrom": [[5.747, 2.725, 7.58], [1.735, 3.892, 5.612], [0.318, 4.396, 7.758], [6.179, 3.193, 9.046], [6.294, 5.914, 7.44], [3.524, 3.811, 10.385], [2.195, 3.916, 9.481], [0.259, 4.372, 6.131], [9.318, 0.576, 5.35], [10.175, 4.59, 13.154], [5.131, 6.697, 5.344], [3.329, 6.27, 12.522], [0.912, 4.852, 9.19], [1.757, 0.268, 11.235], [8.843, 1.992, 6.01], [10.344, 5.91, 5.727], [7.461, 5.685, 8.542], [9.013, 8.357, 5.99], [1.593, 8.544, 7.714], [5.158, 8.765, 11.539], [6.5, 4.325, 5.389], [5.342, 8.754, 9.917], [1.877, 7.015, 12.499], [5.953, 2.95, 5.991], [1.361, 7.981, 9.209], [10.379, 4.716, 10.446], [3.918, 0.04, 8.577], [0.65, 2.575, 11.757], [10.241, 10.397, 14.148], [4.079, 8.914, 8.926], [9.634, 3.344, 5.52], [9.035, 6.769, 6.192], [1.346, 0.962, 8.382], [3.206, 0.906, 11.774], [8.657, 3.045, 11.484], [6.416, 5.857, 5.811], [0.156, 8.53, 10.102], [2.049, 9.017, 6.231], [6.601, 2.019, 10.093], [10.226, 0.905, 8.413], [7.462, 6.544, 9.915], [4.352, 7.884, 7.683], [3.193, 3.701, 6.34], [1.364, 6.379, 9.079], [10.051, 3.798, 11.76], [0.735, 9.336, 5.374], [2.812, 8.428, 9.846], [3.369, 5.0, 11.455], [9.304, 1.963, 7.579], [7.164, 2.428, 11.562], [8.743, 6.346, 7.764], [9.842, 10.011, 7.686], [6.765, 8.21, 14.972], [4.4, 3.028, 5.426], [6.685, 8.923, 12.083], [3.531, 5.275, 6.821], [4.913, 4.034, 9.596], [3.596, 2.258, 10.945], [7.236, 1.981, 5.675], [2.794, 10.474, 6.339], [9.833, 9.723, 6.086], [7.792, 6.409, 5.236], [0.311, 1.056, 11.347], [1.074, 9.459, 14.092], [3.943, 6.858, 6.447], [9.903, 0.948, 10.003], [7.516, 4.09, 8.859], [10.031, 0.248, 12.524], [2.828, 7.73, 5.633], [3.059, 2.506, 7.462], [2.815, 0.906, 7.691], [4.221, 10.118, 11.83], [2.625, 9.716, 19.845], [0.646, 5.471, 18.713], [8.609, 0.925, 18.241], [10.312, 6.831, 15.088], [0.804, 6.36, 23.095], [4.958, 2.912, 14.963], [7.831, 9.731, 19.002], [8.508, 7.794, 15.744], [2.555, 9.024, 21.99], [7.802, 6.36, 23.095], [10.338, 1.171, 15.136], [3.292, 8.351, 15.176], [7.804, 7.612, 21.512], [2.984, 0.825, 16.0], [9.553, 9.023, 21.993], [1.031, 1.428, 18.255], [7.801, 4.888, 21.707], [6.05, 3.773, 21.997], [0.802, 10.139, 21.708], [9.551, 5.212, 23.522], [7.804, 1.108, 23.101], [7.801, 2.362, 21.52], [7.029, 1.174, 15.438], [0.803, 1.107, 23.102], [6.058, 10.461, 23.523], [2.553, 5.21, 23.525], [0.853, 10.117, 19.058], [2.35, 3.467, 19.82], [7.806, 10.141, 21.704], [1.078, 8.648, 17.736], [7.598, 2.382, 19.361], [5.278, 6.245, 16.185], [6.048, 2.404, 23.474], [3.526, 5.691, 19.174], [2.551, 7.652, 23.463], [0.524, 3.513, 18.901], [6.053, 7.655, 23.465], [4.302, 6.36, 23.093], [6.756, 2.754, 14.175], [4.299, 4.887, 21.705], [9.551, 10.459, 23.526], [9.554, 2.402, 23.474], [1.983, 6.835, 18.412], [9.336, 3.426, 19.842], [4.988, 6.965, 19.584], [2.55, 2.4, 23.476], [6.555, 5.082, 17.212], [6.05, 5.214, 23.519], [4.584, 10.199, 19.12], [6.025, 8.816, 19.854], [7.333, 3.207, 17.552], [2.551, 3.77, 22.0], [0.802, 7.612, 21.51], [4.303, 7.613, 21.51], [2.555, 10.458, 23.52], [5.464, 9.987, 17.322], [9.555, 7.653, 23.467], [9.616, 9.42, 19.852], [8.207, 5.846, 16.283], [0.803, 2.36, 21.518], [4.006, 8.12, 18.328], [6.4, 0.733, 19.585], [9.551, 3.772, 21.999], [4.192, 3.397, 19.136], [4.3, 2.361, 21.518], [6.056, 9.024, 21.991], [4.66, 4.032, 17.342], [4.305, 1.107, 23.101], [4.307, 10.14, 21.707], [8.21, 8.601, 17.462], [4.925, 1.171, 16.243], [0.803, 4.887, 21.708], [8.656, 2.006, 16.451], [4.968, 8.303, 16.057], [3.587, 5.11, 15.88], [4.452, 7.422, 12.142], [8.942, 9.545, 14.598], [9.787, 4.754, 15.506], [6.893, 10.005, 13.997], [2.208, 3.582, 15.434], [2.195, 6.314, 16.601], [4.206, 1.549, 18.322], [0.843, 8.714, 11.995], [9.53, 7.706, 12.318], [10.338, 3.381, 16.933], [3.308, 3.233, 13.834], [5.046, 10.281, 14.714], [1.474, 7.932, 15.611], [8.341, 8.001, 10.924], [7.182, 1.246, 12.71], [8.326, 3.54, 14.982], [6.259, 3.514, 12.347], [10.638, 6.43, 13.174], [1.377, 1.981, 16.212], [6.021, 3.622, 19.895], [6.548, 6.13, 18.81], [3.571, 5.373, 13.856], [3.068, 10.133, 14.412], [2.972, 1.368, 13.283]]}, "run_times": ["melt and quench of 2 cells with the learned potential PET-MAD, 64 runs (171 atoms): 2,186 to 6,576 s each on 4 vCPUs (AMD EPYC, Intel Xeon).", "r²SCAN relaxation, 127 runs (171 atoms): 106 to 808 s each on 16 vCPUs (AMD EPYC, Intel Xeon).", "HSE06 single point, 4 runs (171 atoms): 643 to 748 s each on 16 vCPUs (AMD EPYC)."]}